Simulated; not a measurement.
{"formula": "Ga3AsTe2Se", "space_group": "Cm", "property": "Seebeck coefficient against doping and temperature", "of": {"carriers": "holes"}, "method": {"name": "Boltzmann equation at a constant relaxation time, on r²SCAN's bands with spin–orbit coupling and without rVV10", "program": "The DFT code and BoltzTraP2 26.3.1", "known_error": "In our tests on 18 doped crystals with gaps under 1 eV in r²SCAN, it missed 76 measured coefficients by 24 μV/K in the median, and nine in ten by under 100."}, "notes": ["BoltzTraP2 interpolated the bands from 464 k-points that symmetry leaves distinct, and misses further points near the edges by about 1 meV.", "Each mass is that of one parabolic band with as many holes and the same conductivity or Seebeck coefficient. Those are of the holes alone, and count the undoped crystal's own among them.", "The values without an axis are for grains of all orientations side by side. In so low a symmetry the axes are the conductivity's principal ones, which are found anew at each doping and temperature.", "While one sign of carrier conducts, the coefficient depends on how the relaxation time changes with energy, and not on its length. The second set of values has scattering in proportion to the density of states, which in doped crystals missed measurements by more, nearly always falling short, and sometimes had the wrong sign.", "The highest power factor is sought among the dopings of 10¹⁷ to 10²¹ per cm³ that give the coefficient the carriers' own sign, and leave the Fermi level within 0.5 eV of the gap.", "Doping only moves the Fermi level in the static crystal's bands, which is crude at 10²¹ per cm³. Phonon drag and polarons are left out, and whether the crystal can be so doped or so heated isn't calculated.", "The remaining notes are on the crystal's structure and ground state.", "Without spin–orbit coupling, a narrow gap in r²SCAN+rVV10 of a compound of Sb, Te, Hg or Tl can be too wide as well as too narrow."], "caution": "Some of these results are doubtful; see the notes after them.", "structure": {"cell": {"a": 13.361, "b": 4.065, "c": 7.073, "beta": 99.12}, "sites": [["Ga", "2a", 0, 0, 0], ["Ga", "2a", 0.2358, 0, 0.7912], ["Ga", "2a", 0.4863, 0, 0.527], ["As", "2a", 0.4242, 0, 0.8335], ["Te", "2a", 0.6836, 0, 0.5537], ["Te", "2a", 0.9103, 0, 0.3132], ["Se", "2a", 0.1775, 0, 0.0867]], "relaxed_in": "r²SCAN+rVV10", "starting_structure": "a calculated one, made by putting other elements into a structure from the Materials Project or the Crystallography Open Database and relaxing it with the learned potential PET-OMat"}, "values": {"net_doping_per_cm3": [1e+18, 1e+19, 1e+20, 1e+21], "seebeck_coefficient_microvolt_per_K": {"300 K": [436, 248, 105, 36], "600 K": [559, 364, 188, 68], "900 K": [470, 432, 246, 97]}, "seebeck_coefficient_with_scattering_by_density_of_states_microvolt_per_K": {"300 K": [348, 164, 40, 9], "600 K": [463, 269, 99, 18], "900 K": [118, 331, 154, 37]}, "seebeck_coefficient_by_axis_microvolt_per_K": {"best conducting": {"300 K": [436, 247, 104, 35], "600 K": [558, 362, 186, 66], "900 K": [549, 430, 243, 91]}, "second": {"300 K": [441, 253, 110, 28], "600 K": [561, 366, 187, 53], "900 K": [373, 425, 239, 83]}, "third": {"300 K": [419, 236, 112, 68], "600 K": [576, 383, 218, 124], "900 K": [127, 478, 304, 165]}}, "conductivity_over_relaxation_time_1e18_per_ohm_m_s": {"300 K": [0.062, 0.59, 4.7, 26], "600 K": [0.045, 0.45, 4.0, 24], "900 K": [0.041, 0.35, 3.3, 23]}, "conductivity_over_relaxation_time_by_axis_1e18_per_ohm_m_s": {"best conducting": {"300 K": [0.14, 1.3, 10, 55], "600 K": [0.099, 0.97, 8.6, 52], "900 K": [0.084, 0.76, 7.0, 47]}, "second": {"300 K": [0.04, 0.38, 3.2, 17], "600 K": [0.03, 0.3, 2.7, 15], "900 K": [0.029, 0.23, 2.2, 14]}, "third": {"300 K": [0.01, 0.093, 0.69, 5.6], "600 K": [0.0073, 0.072, 0.65, 6.2], "900 K": [0.011, 0.067, 0.65, 6.8]}}, "undoped_seebeck_coefficient_microvolt_per_K": {"600 K": -454, "900 K": -354}, "undoped_seebeck_coefficient_with_scattering_by_density_of_states_microvolt_per_K": {"600 K": -685, "900 K": -459}, "undoped_seebeck_coefficient_by_axis_microvolt_per_K": {"best conducting": {"600 K": -114, "900 K": -108}, "second": {"600 K": -685, "900 K": -522}, "third": {"600 K": -746, "900 K": -543}}, "undoped_conductivity_over_relaxation_time_1e18_per_ohm_m_s": {"600 K": 0.00081, "900 K": 0.03}, "undoped_conductivity_over_relaxation_time_by_axis_1e18_per_ohm_m_s": {"best conducting": {"600 K": 0.001, "900 K": 0.038}, "second": {"600 K": 0.00087, "900 K": 0.033}, "third": {"600 K": 0.00052, "900 K": 0.02}}, "undoped_carriers_of_each_sign_per_cm3": {"600 K": 4400000000000000.0, "900 K": 2e+17}, "fermi_level_below_the_valence_band_top_eV": {"300 K": [-0.06, 0.0, 0.1, 0.3], "600 K": [-0.2, -0.08, 0.06, 0.28], "900 K": [-0.37, -0.19, 0.0, 0.26]}, "conductivity_mass_in_electron_masses": {"300 K": [0.45, 0.47, 0.59, 1.1], "600 K": [0.62, 0.63, 0.71, 1.2], "900 K": [0.79, 0.8, 0.86, 1.3]}, "seebeck_mass_in_electron_masses": {"300 K": [0.64, 0.67, 0.83, 1.2], "600 K": [0.83, 0.85, 0.93, 1.2], "900 K": [0.97, 0.98, 1.0, 1.2]}, "highest_power_factor_over_relaxation_time_1e10_W_per_m_K2_s": {"300 K": 5.3, "600 K": 15, "900 K": 25}, "doping_at_that_power_factor_per_cm3": {"300 K": 8e+19, "600 K": 3e+20, "900 K": 4e+20}, "seebeck_coefficient_at_that_power_factor_microvolt_per_K": {"300 K": 114, "600 K": 133, "900 K": 152}, "gap_of_these_bands_eV": 0.88}, "ground_state": {"method": "r²SCAN+rVV10", "program": "dft", "energy_above_hull_meV_per_atom": 17, "magnetic_order": "none"}, "notes_on_the_results": {"notes": ["The undoped crystal's own electrons and holes change the coefficient by 10 μV/K or more up to 10¹⁸ per cm³ at 900 K, and the second set's often at heavier doping and lower temperature too. Those values hang on the gap, and on giving electrons and holes the same relaxation time. r²SCAN usually makes a gap too narrow. HSE06 gives these bands a gap of 1.31 eV.", "The bands have a gap of 0.88 eV, against a gap of 0.96 eV without spin–orbit coupling.", "Within 0.3 eV of their top, the valence bands have maxima at Γ (one valley) and at Γ (one valley, 0.28 eV lower).", "The undoped values hang on the gap, and the coefficient above all on the assumption that electrons and holes have the same relaxation time. At 600 K they hold only for a perfect crystal, since a real one's defects can outnumber so few carriers. At 300 K the gap is too wide for the sums to give them."]}, "run_times": {"this_property": ["r²SCAN single point, 2 runs (7 atoms): 11 s (60 k-points) and 25 s (225 k-points) on 4 vCPUs (AMD EPYC).", "r²SCAN single point with band energies (7 atoms, 128 k-points, bands at 180 k-points): 15 s on 16 vCPUs (AMD EPYC).", "r²SCAN single point with band energies (7 atoms, 128 k-points, bands at 15 k-points): 20 s on 4 vCPUs (AMD EPYC).", "r²SCAN+SOC single point with band energies, 4 runs (7 atoms, 96 k-points): from 22 s (bands at 50 k-points) to 47 s (bands at 210 k-points) on 16 vCPUs (AMD EPYC), summing to 2.1 min.", "BoltzTraP2, band interpolation and Boltzmann transport (7 atoms, 16 bands, 464 irreducible k-points): 36 s on 4 vCPUs (Intel Xeon).", "BoltzTraP2, band interpolation and search for valleys (7 atoms, 16 bands, 464 irreducible k-points): 31 s on 4 vCPUs (AMD EPYC).", "Together these used 46 vCPU-minutes."]}}